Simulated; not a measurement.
{"formula": "TiS2", "space_group": "P6_3/mmc", "property": "spin–orbit splittings at the band edges", "method": {"name": "r²SCAN with spin–orbit coupling", "program": "dft", "known_error": "In our tests on 11 semiconductors with no atom heavier than tellurium, r²SCAN's split-off energies were typically 5% under the measured ones (in Carrier and Wei, arXiv:cond-mat/0403409), while its gaps are usually too narrow, and its spin splittings have had only one test against measurement (Sakano et al., arXiv:1205.3005)."}, "notes": ["The bands, and so the gap, were made self-consistent with spin–orbit coupling, with no atom moved.", "The crystal has an inversion, which with time reversal keeps every level twofold, so no band's spins are split."], "caution": "The crystal's structure or ground state is in some doubt; see the notes after the results.", "values": {"r²SCAN_gap_without_the_coupling_eV": 0.12, "r²SCAN_gap_with_the_coupling_eV": 0.08, "valence_top_at": "Γ", "conduction_bottom_at": "M", "valence_spin_splitting_meV": 0, "valence_spin_splitting_coefficient_α_eV_Å": 0, "conduction_spin_splitting_meV": 0, "conduction_spin_splitting_coefficient_α_eV_Å": 0}, "measured": ["Measured on TiS2 (1T, P-3m1): band gap 0.17 eV.", "Measured on TiS2 (CdI2 type, P-3m1): band gap 0.3 eV (single crystal)."], "structure": {"cell": {"a": 3.411, "c": 12.595}, "sites": [["Ti", "2a", 0, 0, 0], ["S", "4f", "1/3", "2/3", 0.1115]], "relaxed_in": "r²SCAN+rVV10", "starting_structure": "a calculated one from the Alexandria database"}, "ground_state": {"method": "r²SCAN+rVV10", "program": "dft", "energy_above_hull_meV_per_atom": 27, "magnetic_order": "none"}, "notes_on_the_results": {"notes": ["Without the coupling, neither edge is a threefold level that lies clear of the other bands, so no split-off energy is given.", "The remaining notes are on the crystal's structure and ground state.", "The crystal lies 27 meV per atom above another structure of this formula, one from the Materials Project in space group P-3m1.", "In r²SCAN+rVV10, a gap as narrow as this crystal's is often half the real one, or less."]}, "run_times": {"this_property": ["r²SCAN single point, 2 runs (6 atoms): 4 s (98 k-points) and 6 s (363 k-points) on 4 vCPUs (AMD EPYC).", "r²SCAN single point with band energies, 2 runs (6 atoms, 243 k-points): 6 s (bands at 8 k-points) and 7 s (bands at 109 k-points) on 4 vCPUs (AMD EPYC).", "r²SCAN+SOC single point with band energies (6 atoms, 192 k-points, with a search for the band edges over many further k-points): 6 s on 16 vCPUs (AMD EPYC).", "Together these used 3.1 vCPU-minutes."]}}